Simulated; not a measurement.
{"formula": "Ra3HgNb2O9", "space_group": "P-3m1", "property": "relaxed structure and formation energy", "method": {"name": "r²SCAN", "program": "dft", "known_error": "On oxides and halides in our tests, it missed measured formation enthalpies by 0.07 eV per atom and volumes by 1% on average."}, "notes": ["A learned potential took the relaxation's first steps, and DFT finished it. No distortion of lower symmetry was looked for, except any that an order of spins or orbitals brings, so the crystal may be unstable against one.", "The values with spin–orbit coupling rest on a further run, with no atom moved. All the others leave it out.", "The hull is built from a list of measured and predicted phases of these elements, in the same method. Most of those were relaxed by a learned potential and then loosely by DFT, which in a few left the potential's cell as it was.", "In our tests the cohesive energies of 22 transition metals missed by 0.4 eV per atom on average, and a compound carries its elements' errors in proportion.", "A label such as Ra1 counts that element's sites, in the structure's order.", "Our list of phases has no other structure of this formula, so none was compared.", "Nearly all the compounds of Ra from which the hull is built are copies of like elements' compounds, so a missing competing phase is likelier than usual.", "Radium has no stable isotope, so this crystal is radioactive.", "In a wide-gap oxide of Ti, V, Nb, Ta, Mo or W, the gap in r²SCAN is typically 0 to 15% below the measured edge of absorption, by our tests."], "structure": {"cell": {"a": 5.988, "c": 7.421}, "sites": [["Ra", "1a", 0, 0, 0], ["Ra", "2d", "1/3", "2/3", 0.3339], ["Hg", "1b", 0, 0, 0.5], ["Nb", "2d", "1/3", "2/3", 0.8341], ["O", "3e", 0.5, 0, 0], ["O", "6i", 0.1794, 0.8206, 0.6916]], "relaxed_in": "r²SCAN", "before_relaxation": {"source": "a guess, made by putting other elements into a known structure and scaling its cell", "space_group": "P-3m1", "cell": {"a": 6.031, "c": 7.447}, "sites": [["Ra", "1a", 0, 0, 0], ["Ra", "2d", "1/3", "2/3", 0.3316], ["Hg", "1b", 0, 0, 0.5], ["Nb", "2d", "1/3", "2/3", 0.8301], ["O", "3e", 0.5, 0, 0], ["O", "6i", 0.1761, 0.8239, 0.686]]}}, "values": {"formation_energy_eV_per_atom": -2.741, "energy_above_hull_meV_per_atom": 8, "cohesive_energy_eV_per_atom": 5.63, "band_gap_eV": 3.26, "gap_is_direct": false, "least_direct_gap_eV": 3.39, "density_g_per_cm3": 8.71, "volume_Å3_per_atom": 15.36, "magnetic_order": "none", "formation_energy_with_spin_orbit_eV_per_atom": -2.737, "band_gap_with_spin_orbit_eV": 3.21, "least_direct_gap_with_spin_orbit_eV": 3.31, "dimensions_of_bonding": 3, "is_polar": false, "nearest_neighbours_Å": {"Nb–O": 1.91, "Hg–O": 2.34, "Ra–O": 2.95}, "neighbours": {"Ra1": "12 O (6 at 2.95 and 6 at 2.99 Å) [RaO₁₂ cuboctahedron]", "Ra2": "12 O (6 at 3.00, 3 at 3.02 and 3 at 3.10 Å) [RaO₁₂ cuboctahedron]", "Hg": "6 O at 2.34 Å [HgO₆ octahedron, angles 87 to 93°]", "Nb": "6 O (3 at 1.91 and 3 at 2.12 Å) [NbO₆ octahedron, uneven bonds]", "O1": "2 Nb at 2.12 Å (180° apart) and 4 Ra (2 at 2.99 and 2 at 3.02 Å)", "O2": "1 Nb at 1.91 Å, 1 Hg at 2.34 Å (Nb–O–Hg 176°) and 4 Ra (1 at 2.95, 2 at 3.00 and 1 at 3.10 Å)"}, "shortest_distances_of_other_pairs_Å": {"Ra–Nb": 3.67, "Ra–Hg": 3.67}, "lowest_mixture_of_other_formulas": [{"formula": "Ra5Nb4O15", "space_group": "P-3m1", "share_of_atoms": 0.8, "formation_energy_eV_per_atom": -3.122, "structure_is_by_analogy": true}, {"formula": "RaHgO2", "space_group": "R-3m", "share_of_atoms": 0.133, "formation_energy_eV_per_atom": -1.68, "structure_is_by_analogy": true}, {"formula": "HgO", "space_group": "Pnma", "share_of_atoms": 0.067, "formation_energy_eV_per_atom": -0.403, "structure_is_from": "the Materials Project"}], "energy_above_that_mixture_meV_per_atom": 8}, "notes_on_the_results": {"notes": ["Through its 12 O, Ra1 shares faces with 6 Ra, 2 Hg and 6 Nb, and corners with 12 Ra. Through its 12 O, Ra2 shares faces with 6 Ra, 3 Hg and 5 Nb, and corners with 12 Ra. Through its 6 O, Hg shares faces with 8 Ra, and corners with 6 Nb. Through its 6 O, Nb shares faces with 8 Ra, and corners with 3 Hg and 3 Nb (Nb–O–Nb 180°).", "The formation energy is relative to bcc Ra, solid Hg, bcc Nb and O₂ molecules.", "No moments survive from a start with parallel spins.", "The band gap is indirect, from a point near k = (0.33, 0, 0.17) to K. The least direct gap lies at A. Here k is in the reciprocal axes of the conventional cell."]}, "run_times": {"relaxation_and_ground_state": ["The learned potential PET-MAD, first guess at the structure, which DFT may not use (15 atoms): 11 s on 4 vCPUs (Intel Xeon).", "r²SCAN single point, 3 runs (15 atoms): from 9 s (36 k-points) to 22 s (240 k-points) on 4 vCPUs (Intel Xeon), summing to 53 s.", "r²SCAN relaxation (15 atoms, 36 k-points, 7 steps): 93 s on 4 vCPUs (Intel Xeon).", "r²SCAN single point with band energies, 2 runs (15 atoms, 36 k-points): 33 s (bands at 40 k-points) and 41 s (bands at 29 k-points) on 4 vCPUs (Intel Xeon).", "r²SCAN+SOC single point with band energies (15 atoms, 36 k-points, bands at 9 k-points): 36 s on 16 vCPUs (Intel Xeon).", "Together these used 25 vCPU-minutes."]}}